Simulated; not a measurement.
{"step": "Si2H6* → 2 SiH3*", "covered_by": "Cl*, 10 in the cell, or 8.9 a nm²", "face": "Mo(110)", "about": "Part of a network of reactions for the thermal atomic layer deposition of Mo on itself. The slab was cut from the crystal at rev-vdW-DF2's lattice (a = 3.149 Å), and is 6.7 Å thick, with its lowest 50% of atoms held. In rev-vdW-DF2's tests of this slab with Cl, CO and an adatom, a finer k-mesh than the energies' moved an energy of adsorption by up to 0.03 eV (1.5%), a wider cell (where the site was the same) by 0.02 eV (0.8%), and more held layers by 0.02 eV (0.9%), where the percentages are of those energies' mean size. ", "method": "Plane-wave PAW DFT in our DFT code. rev-vdW-DF2 made the structures and vibrations, from starts that learned potentials proposed, and r²SCAN+rVV10, optB88-vdW and RPBE are single points on those structures. optB88-vdW is close kin to rev-vdW-DF2, so their agreement shows little. RPBE has no dispersion, so it binds large fragments too weakly, to the slab and to each other. A star marks what is adsorbed. Energies are electronic, with no zero-point energy unless they say so. PET-MAD ran with D3 dispersion. The slab is Mo64, with its lowest 32 atoms held, in a cell of 1.12 nm² by 25 Å, with a dipole correction. Its k-mesh is 2×2 shifted for structures and 3×3 for energies, which are extrapolated from a Gaussian smearing of 0.2 eV. Each energy had a search for lower electronic states. rev-vdW-DF2's also tested for a magnet, and the other methods have spin only where it found one. In a bond or a structure the slab's atoms are marked (s) and the layer's (l), and z is from the slab's highest atom under the layer alone. Atoms count as bonded within 1.22 times the sum of their covalent radii plus 0.1 Å, and hollows of different stacking aren't told apart. Wavenumbers are with the slab held still, so by the reduced mass the stretch of a bond to one of its atoms is too low, by up to about half where that atom is much the lighter. The layer is held still too, so the stretch of a heavy atom's bond to one of its light atoms can be several times too low. The layer's copies are spectators, and whatever the equation names is added to them. Every structure has that same count, which stay whole on the slab but are arranged anew, and its energy is taken against the layer alone, as its own search arranged it, which needn't be the lowest way. What is added can squeeze the spectators into the rest of a small cell, which can cost more than on a wide face at this coverage. Only a metal atom that is added, bare or in a complex, may bond to spectators, and not if one of its ligands is their like. Any other bond to one counts as another species, and so as another step. Whether such a layer would form, or last at a process's temperature, isn't tested here. Each reactant and product is at its lowest found, in a cell of its own with the whole layer. But Si2H6* was sought by landing the free molecule, so a lower form may lie behind a barrier. A path may pass through such a form, and the values still count from the given one.", "the_layer_alone_in_rev-vdW-DF2": {"copies_by_their_bonds": {"Cl to 3 Mo": 10}}, "search": "The learned potential PET-MAD began 36 scans and 80 guesses with the bonds half made, and refined the lowest. DFT tried 2 of its lowest paths, and a lower one may exist. Moves between sites, of the spectators too, are taken to be faster than the step.", "known_errors": ["Against 15 barriers of small molecules on Ru, Rh, Ir and NiAl, derived from measurements (three are those of functionals that match molecular beams, one of them RPBE), the mean absolute error was 0.41 eV (46% of the mean size) in rev-vdW-DF2, 0.50 (55%) in r²SCAN+rVV10, 0.35 (39%) in optB88-vdW and 0.16 (18%) in RPBE. On average rev-vdW-DF2 put the 7 from the gas 0.56 eV (77%) too low, the 5 splittings on the surface 0.29 eV (31%) too low and the 3 recombinations 0.28 eV (22%) too high. In rev-vdW-DF2, 29 differences between them of over 0.2 eV (0.87 on average) were 58% off, and 86% had the right sign. So rev-vdW-DF2 missed our pass mark (0.2 eV and 25%, with differences under 50% off and 85% right in sign). RPBE met it. Trends between faces are barely tested. No measured case had a halogen, a precursor or a large ligand, or was on Mo or a silicide.", "That check is of clean faces. Among spectators only two values were checked, water's binding among O on Ru and CO's barrier to burning among O on Rh (with 0.44 of a layer, against the measured 0.5), and the mean absolute error was 0.18 eV (20% of the mean size) in rev-vdW-DF2, 0.33 (37%) in r²SCAN+rVV10, 0.18 (21%) in optB88-vdW and 0.27 (30%) in RPBE. These are too few for a pass.", "A lower arrangement may exist. A fragment that is no step's reactant has seldom had such a start.", "Of 161 random states and tops on covered faces, a search twice as long from another seed found one lower by over 0.1 eV for 29 (18%), by 1.12 eV at most, and only a higher one for 25. It found one for 1 of the 2 that had none.", "In 14 random cases with no spin in the narrower cells, VASP's r²SCAN+rVV10 gave the saddles' heights over their two ends within 0.008 eV of this program's on average (1.0% of their mean size), and 0.04 eV at worst."], "outcome": "On the lowest proposed path DFT couldn't converge this step's saddle, so the barrier is only an estimate, which may be too high or too low. The top is no stationary point: DFT relaxed it with its reacting coordinates held where PET-MAD's path was highest, and with springs on any other bond within the adsorbate that was about to part. Its distances from the slab were held too, as a first relaxation slid away from that point or was otherwise unsound. ", "reaction_energy_eV": {"covered": {"rev-vdW-DF2": 0.49, "r²SCAN+rVV10": 0.17, "optB88-vdW": 0.95, "RPBE": 2.04, "range": "1.87 eV, 205% of their mean size (0.78 eV without RPBE)", "signs": "agree"}}, "in_rev-vdW-DF2": {"apart": {"Si2H6*": "it lies clear of the slab", "SiH3*": "Si to 3 Mo; H to 1 Mo"}, "at_the_top": {"bonds_to_the_slab_Å": {"Si1–Mo(s)": [2.54, 2.66, 2.73], "H3–Mo(s)": [1.84, 1.93]}, "own_bonds_Å": {"Si1–H2": 1.51, "Si1–H3": 1.79, "Si1–H4": 1.5, "Si1–Si5": 2.78, "Si5–H6": 1.5, "Si5–H7": 1.49, "Si5–H8": 1.48}, "bader_charge_e": -0.45, "bader_charges_e": {"Si1": 1.23, "H2": -0.62, "H3": -0.45, "H4": -0.62, "Si5": 1.93, "H6": -0.64, "H7": -0.64, "H8": -0.65}, "work_function_eV": {"the_layer_alone": 4.63, "with_it": 4.66}, "wavenumbers_cm-1": "41 104 139 143 179 195 273 419 451 486 585 652 797 815 901 916 974 1001 1447 2046 2079 2111 2171 2229", "to_the_nearest_spectators_Å": ["H8–Cl(l) 2.44", "Si1–Cl(l) 3.20", "Si5–Cl(l) 3.23"]}}, "notes": ["In RPBE the reactant lies above the free molecule at this structure, so barriers and rates from that state mean little there."], "doubts": ["The barrier to getting through the layer from the gas has no estimate here, and may be what limits this step.", "Some of these results are doubtful; see the notes after them."], "notes_on_the_results": {"doubts": ["In rev-vdW-DF2 1 of 5 starts of Si2H6* didn't stay as they were. The lowest of those became SiH3SiH2* + H*, 0.31 eV above the given state, which may be short-lived."]}, "run_times": ["a search for a fragment's layers with the learned potential PET-MAD (80 atoms): 1,005 s on 16 vCPUs (AMD EPYC).", "anneals by molecular dynamics, and relaxations with a learned potential, and not DFT (74 atoms): 76 s on one shared H100.", "relaxations with a learned potential, and not DFT (74 atoms): 2 s on one shared H100.", "rev-vdW-DF2 relaxation of a slab in our DFT code, 5 runs (74 atoms): 46 to 196 s each on 16 vCPUs (AMD EPYC, Intel Xeon).", "rev-vdW-DF2 single point on a slab in our DFT code, with a search for lower electronic states, 4 runs (74 to 82 atoms): 24 to 558 s each on 16 vCPUs (AMD EPYC).", "a search for a fragment's poses with the learned potential PET-MAD (72 atoms): 119 s on 16 vCPUs (AMD EPYC).", "a search for a fragment's poses among spectators with the learned potential PET-MAD (82 atoms): 369 s on 16 vCPUs (AMD EPYC).", "a search for a step's saddles with the learned potential PET-MAD (82 atoms): 1,639 s on 16 vCPUs (AMD EPYC).", "rev-vdW-DF2 search for a saddle and its ends in our DFT code, with the learned potential PET-MAD choosing the steps (82 atoms): 1,416 s on 16 vCPUs (AMD EPYC).", "r²SCAN+rVV10 single point on a slab in our DFT code, with a search for lower electronic states, 2 runs (74 to 82 atoms): 152 to 274 s each on 16 vCPUs (AMD EPYC).", "optB88-vdW single point on a slab in our DFT code, with a search for lower electronic states, 2 runs (74 to 82 atoms): 42 to 70 s each on 16 vCPUs (AMD EPYC).", "RPBE single point on a slab in our DFT code, with a search for lower electronic states, 2 runs (74 to 82 atoms): 41 to 76 s each on 16 vCPUs (AMD EPYC).", "rev-vdW-DF2 relaxation of a held top in our DFT code, with the learned potential PET-MAD choosing the steps (82 atoms): 265 s on 16 vCPUs (AMD EPYC).", "rev-vdW-DF2 force constants of an adsorbate by finite differences in our DFT code, 2 runs (82 atoms): 375 to 461 s each on 16 vCPUs (AMD EPYC)."]}